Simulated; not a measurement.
{"formula": "Ni25Ge9", "space_group": "P-3", "property": "relaxed structure and formation energy", "method": {"name": "r²SCAN", "program": "dft", "known_error": "On alloys and other crystals with few anions or none in our tests, it missed measured formation enthalpies by 0.05 eV per atom and volumes by 1.5% on average. Its competing phases and elements may have used any of our builds. Put on one zero, their energies agreed within 0.13 meV per atom in nine of ten, but about one magnetic run in fifty ended in another state."}, "notes": ["A learned potential took the relaxation's first steps, and DFT finished it. No distortion of lower symmetry was looked for, except any that an order of spins or orbitals brings, so the crystal may be unstable against one.", "The hull is built from a list of measured and predicted phases of these elements, in the same method. Most of those were relaxed by a learned potential and then loosely by DFT, which in a few left the potential's cell as it was.", "In our tests the cohesive energies of 22 transition metals missed by 0.4 eV per atom on average, and a compound carries its elements' errors in proportion.", "The states at the Fermi level are averaged over about 0.1 eV.", "A label such as Ni1 counts that element's sites, in the structure's order.", "The formation energy is relative to ferromagnetic fcc Ni and diamond Ge.", "Our list of phases has no other structure of this formula, so none was compared."], "values": {"formation_energy_eV_per_atom": -0.208, "energy_above_hull_meV_per_atom": 39, "cohesive_energy_eV_per_atom": 4.66, "band_gap_eV": 0.0, "states_at_fermi_level_per_eV_per_atom": 0.63, "unenhanced_sommerfeld_coefficient_mJ_per_K2_per_mol_of_atoms": 1.48, "density_g_per_cm3": 9.14, "volume_Å3_per_atom": 11.33, "magnetic_order": "none", "dimensions_of_bonding": 3, "is_polar": false, "nearest_neighbours_Å": {"Ni–Ge": 2.32, "Ni–Ni": 2.43}, "neighbours": {"Ni1": "8 Ni (6 at 2.43 and 2 at 2.45 Å) and 6 Ge at 2.85 Å", "Ni2": "4 Ge (3 at 2.38 and 1 at 2.39 Å) and 7 Ni (1 at 2.45, 3 at 2.51 and 3 at 2.76 Å)", "Ni3": "3 Ge at 2.34 Å and 9 Ni (3 at 2.53, 3 at 2.54 and 3 at 2.81 Å) [distorted icosahedron]", "Ni4": "4 Ge (3 at 2.44 and 1 at 2.56 Å) and 9 Ni (3 at 2.54, 3 at 2.61 and 3 at 2.73 Å)", "Ni5": "4 Ge (2 at 2.32, 1 at 2.42 and 1 at 2.54 Å) and 9 Ni at 2.49 to 2.84 Å", "Ni6": "4 Ge at 2.33 to 2.75 Å and 8 Ni at 2.43 to 2.73 Å", "Ni7": "3 Ge (2 at 2.42 and 1 at 2.49 Å) and 8 Ni at 2.48 to 2.81 Å", "Ge1": "8 Ni (6 at 2.32 and 2 at 2.39 Å) [cube]", "Ge2": "10 Ni at 2.32 to 2.56 Å", "Ge3": "11 Ni at 2.33 to 2.85 Å"}, "shortest_distances_of_other_pairs_Å": {"Ge–Ge": 3.6}, "lowest_mixture_of_other_formulas": [{"formula": "Ni3Ge", "space_group": "Pm-3m", "share_of_atoms": 0.882, "formation_energy_eV_per_atom": -0.244, "structure_is_from": "the Materials Project"}, {"formula": "Ni5Ge3", "space_group": "C2/c", "share_of_atoms": 0.118, "formation_energy_eV_per_atom": -0.27, "structure_is_from": "the Materials Project"}], "energy_above_that_mixture_meV_per_atom": 39}, "structure": {"cell": {"a": 6.774, "c": 9.693}, "sites": [["Ni", "1a", 0, 0, 0], ["Ni", "2c", 0, 0, 0.253], ["Ni", "2d", "1/3", "2/3", 0.0987], ["Ni", "2d", "1/3", "2/3", 0.7356], ["Ni", "6g", 0.041, 0.3438, 0.5751], ["Ni", "6g", 0.0558, 0.6859, 0.9324], ["Ni", "6g", 0.0587, 0.3865, 0.3142], ["Ge", "1b", 0, 0, 0.5], ["Ge", "2d", "1/3", "2/3", 0.4714], ["Ge", "6g", 0.0085, 0.6691, 0.1777]], "relaxed_in": "r²SCAN", "before_relaxation": {"source": "a guess, made by putting other elements into another crystal's structure, and relaxing or resizing it with learned potentials", "space_group": "P-3", "cell": {"a": 6.769, "c": 9.702}, "sites": [["Ni", "1a", 0, 0, 0], ["Ni", "2c", 0, 0, 0.2544], ["Ni", "2d", "1/3", "2/3", 0.1031], ["Ni", "2d", "1/3", "2/3", 0.7364], ["Ni", "6g", 0.0413, 0.3441, 0.5744], ["Ni", "6g", 0.0561, 0.684, 0.9339], ["Ni", "6g", 0.0617, 0.3903, 0.3117], ["Ge", "1b", 0, 0, 0.5], ["Ge", "2d", "1/3", "2/3", 0.4719], ["Ge", "6g", 0.0062, 0.67, 0.178]]}}, "notes_on_the_results": {"notes": ["The relaxed crystal is itself among the listed phases, one built by analogy with a form of Ni₂₅Si₉.", "No lower state came from starting with parallel spins."]}, "run_times": {"relaxation_and_ground_state": ["The learned potential PET-OMat, first guess at the structure, which DFT may not use (34 atoms): 9 s on 4 vCPUs (AMD EPYC).", "r²SCAN single point (34 atoms, 24 k-points, spin-polarised): 98 s on 4 vCPUs (Intel Xeon).", "r²SCAN single point, 4 runs (34 atoms): from 23 s (81 k-points, light settings) to 46 s (81 k-points, spin-polarised, light settings) on 16 vCPUs (Intel Xeon), summing to 2.4 min.", "r²SCAN relaxation (34 atoms, 150 k-points, 8 steps): 61 s on 16 vCPUs (Intel Xeon).", "r²SCAN single point with band energies (34 atoms, 150 k-points, bands at 116 k-points): 99 s on 16 vCPUs (Intel Xeon).", "Together these used 87 vCPU-minutes."]}}